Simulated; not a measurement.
{"formula": "Zn3AsI3", "space_group": "Pm", "property": "Bader charges", "method": {"name": "r²SCAN+rVV10, with Bader's analysis of the density", "program": "our DFT code", "known_error": "In our tests on over 100 crystals, our DFT code's and VASP's mean charges of an element differed by 0.01 e in the median, and by about 0.3 e at most, in perchlorates, where our DFT code's match a calculation with all the electrons."}, "notes": ["Sites are numbered by element in the order of the structure's list, and are given only where an element's atoms differ by 0.05 e or more.", "A Bader charge is not an oxidation state: in a salt it's usually smaller, and in an alloy it also counts how the atoms share the space.", "Our own script averages the atoms' charges, and gives any maximum of the density on a bond between two like atoms of a non-metal or metalloid to those atoms.", "The values leave out spin–orbit coupling.", "The remaining notes are on the crystal's structure and ground state.", "The gap in r²SCAN+rVV10 is typically 20 to 30% too narrow, by our tests."], "values": {"mean_charges_e": {"Zn": 0.69, "As": -0.76, "I": -0.44}, "charges_of_unlike_sites_e": {"Zn1": 0.7, "Zn2": 0.72, "Zn3": 0.65}, "mean_basin_volumes_Å3": {"Zn": 16.5, "As": 30.6, "I": 44.1}}, "structure": {"cell": {"a": 6.934, "b": 4.19, "c": 7.312, "beta": 90.12}, "sites": [["Zn", "1a", 0, 0, 0], ["Zn", "1a", 0.4688, 0, 0.7313], ["Zn", "1b", 0.0285, 0.5, 0.5795], ["As", "1a", 0.1281, 0, 0.7004], ["I", "1a", 0.6268, 0, 0.056], ["I", "1b", 0.1311, 0.5, 0.2069], ["I", "1b", 0.6295, 0.5, 0.5436]], "relaxed_in": "r²SCAN+rVV10", "starting_structure": "a calculated one, made by putting other elements into a structure from the Materials Project or the Crystallography Open Database and relaxing it with the learned potential PET-OMat"}, "ground_state": {"method": "r²SCAN+rVV10", "program": "our DFT code", "energy_above_hull_meV_per_atom": 0, "magnetic_order": "none"}, "run_times": {"this_property": ["Our DFT code, r²SCAN+rVV10 single point with Bader charges (7 atoms, 180 k-points): 43 s on 4 vCPUs (Intel Xeon)."]}}